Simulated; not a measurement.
{"formula": "CoNi3Al4", "space_group": "P4/mmm", "property": "optical response and colour of a metal", "method": {"name": "r²SCAN", "program": "dft", "known_error": "In our tests on 21 metals, its reflectance near 633 nm missed the measured one by 4 percentage points in the median, but by 19 to 28 in copper, TiN and AuAl₂, and in an earlier test by 38 in VN."}, "notes": ["The spectrum is that of independent particles, without local fields or spin–orbit coupling. The free electrons' damping isn't calculated, but taken as 0.1 eV. The transitions between bands are smeared by 0.1 eV, and their lifetimes, which would smooth peaks and dips, are left out.", "A reflectance is a flat surface's at normal incidence, and the colour is that of its mirror reflection in daylight. They and ε are means over polarisations. The film is free-standing and has that mean ε, and the sunlight is AM1.5G. The sphere is far smaller than the wavelength, and a value for a range is a mean over photon energy. The dip is the lowest clear local minimum from 390 to 750 nm, and its place is only rough.", "These are the figures of the magnetic order that is given, and can change much with that order. The plasma energy and colour can be far off if the moments are false.", "The lowest plasmon is taken as the first energy at which ε₁ rises through zero with an ε₂ under 2, or under 5 if that zero is sharp. The strongest peak of energy loss can lie far higher. Over 8 eV ε₁ often grazes zero, so the plasmon can be many eV wide, and another zero could have counted. Its energy hasn't been tested against measurement.", "The remaining notes are on the crystal's structure and ground state.", "r²SCAN puts the magnetic metals Cr, Fe and Co too low in energy beside many of their compounds, so one that has been made can seem unstable, most of all where that element is among its competing phases.", "r²SCAN can give a metal moments that are too large, or that the real one lacks, and can choose the wrong order."], "structure": {"cell": {"a": 2.86, "c": 11.409}, "sites": [["Co", "1a", 0, 0, 0], ["Ni", "1b", 0, 0, 0.5], ["Ni", "2g", 0, 0, 0.2482], ["Al", "2h", 0.5, 0.5, 0.1216], ["Al", "2h", 0.5, 0.5, 0.3744]], "relaxed_in": "r²SCAN", "starting_structure": "a calculated one from the Alexandria database"}, "values": {"unscreened_plasma_energy_of_free_electrons_eV": 5.61, "least_unscreened_plasma_energy_over_polarisations_eV": 3.75, "polarisation_of_plasmon_and_onset": "across c", "lowest_plasmon_eV": 18.33, "interband_onset_eV": null, "reflectance_percent": {"450 nm": 42, "550 nm": 35, "633 nm": 42, "650 nm": 44}, "permittivity_at_633_nm": {"ε1": -1.0, "ε2": 8.4}, "dip_in_reflectance": {"wavelength_nm": 520, "reflectance_percent": 34}, "interband_ε2": {"0.5 eV": 66, "0.75 eV": 28, "1 eV": 8.5, "1.25 eV": 7.5, "1.5 eV": 8.6, "2 eV": 8.0, "3 eV": 12, "5 eV": 11}, "plasmonic_quality_−ε1/ε2_at_633_nm": 0.12, "colour_CIELAB": {"L*": 67, "a*": 8, "b*": -5, "C*": 10}, "sunlight_absorbed_by_an_opaque_piece_percent": 40, "daylight_through_a_10_nm_film_percent": 45, "width_of_hyperbolic_range_eV": 0.0, "absorption_of_a_small_sphere_in_water_um2_per_um3": {"400 to 700 nm": 20, "700 to 1350 nm": 8.9}, "mean_interband_ε2_from_800_to_2500_nm": 21}, "ground_state": {"method": "r²SCAN", "program": "dft", "energy_above_hull_meV_per_atom": 6, "magnetic_order": "antiferromagnetic"}, "notes_on_the_results": {"notes": ["The free electrons' plasma energy is 5.61 eV (6.3 across c and 3.8 along c). The plasmon is given for light polarised across c, where the crystal conducts best. That polarisation's ε₁ first rises through zero at 2.01 eV, but with an ε₂ of 7.9 that is too damped to count as a plasmon. The lowest zero that is sharp, or has little loss, is the plasmon at 18.33 eV.", "Up to 8 eV, the mean ε₂ of the transitions between bands has local peaks of 12 at 2.8 eV, 14 at 4.6 eV and 10 at 6.3 eV. For light polarised across c, the ε₂ of the transitions between bands is already over 1 at 0.3 eV, the lowest energy that is looked at, so no onset is given. A clear window, in which it stays under 1 just above the plasmon, is looked for only where the plasmon lies under 5 eV.", "At 633 nm, depending on the polarisation, it reflects 40% across c and 45% along c, a contrast of 5 points.", "Between 0.5 and 5 eV, a small sphere of it in water absorbs with its most prominent peak at 3.44 eV, where its cross-section for each volume is 40 μm² per μm³ and ε is 0.24 + 7.0i for the polarisation that absorbs most. The sphere's plasmon needs ε₁ near −3.5 and a small ε₂.", "From 3.01 eV to 3.29 eV, ε₁ is negative for one polarisation and positive for another, and that is the widest of several such stretches. But to count as hyperbolic it has to be larger in size than ε₂ in both, and no such range is 0.05 eV wide. Within that stretch it comes nearest at 3.11 eV, where ε is −1.3 + 11i across c and 1.2 + 11i along c."]}, "run_times": {"this_property": ["r²SCAN single point with independent-particle optics (16 atoms, 576 k-points, 288-point k-mesh for the optics, 188 bands, k·p interpolation between the k-points, spin-polarised): 2.2 min on 16 vCPUs (AMD EPYC)."]}}